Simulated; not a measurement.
{"series": "Core levels after adsorption of OH on bare Cu", "what_changes": "the face", "about": "These values are gathered from the members' own records, and the series may have further members that aren't given here. A pair of members is compared in the methods that have both. The methods disagree on it if two put it in opposite orders, each by more than any stated margin, and it's otherwise too close to tell if one is within that margin. Signs are counted likewise. A percentage is null where the mean size is within the margin. Agreement between methods doesn't show that they're right.", "quantities": [{"quantity": "O 1s binding energy from the Fermi level, in eV", "methods_and_checks": ["Plane-wave PAW DFT in VASP 6.6.1, as the difference of total energies with and without a core hole, corrected on a surface for the hole's periodic images. Each functional takes the same structure, which r²SCAN+rVV10 in our DFT code relaxed, mostly from a learned potential's proposal. Each element's binding energies are tied to one measured line, so the functionals' agreement on their size shows little, and it's their changes between members that test them. The runs have a frozen core, and on our test molecules r²SCAN's 2p shifts of Al, Si, P and S were on average 6 to 7% larger than all-electron PySCF's, by up to 0.6 eV, and some metals' were off by as large a share or more. A small shift whose initial- and final-state parts nearly cancel can be off by a larger one. A member with unlike atoms of an element gives the sort that its note names. Unless the quantity names an element, that atom can be of another element from one member to the next, as the one that binds comes first. Outside metals each face has its own zero, its vacuum level, so a change of binding energy between faces includes that of their potentials, and spectra wouldn't show it as it stands. Members can differ in their site and coverage, and their own records have the known errors."], "members": [{"member": "bare Cu(111)", "note": "1s of O in OH, bonded to H, and to 3 Cu of the surface", "r²SCAN": 531.16, "RPBE": 531.17, "PBEsol": 531.29}, {"member": "bare Cu(100)", "note": "1s of O in OH, bonded to H, and to 4 Cu of the surface", "r²SCAN": 531.4, "RPBE": 531.39, "PBEsol": 531.51}], "agreement": {"margin": 0.1, "all methods": {"on_each_member's_sign": {"agree": 2, "disagree": 0}, "on_each_pair's_order": {"agree": 1, "disagree": 0}}, "RPBE against r²SCAN": {"on_each_member's_sign": {"agree": 2, "disagree": 0}, "on_each_pair's_order": {"agree": 1, "disagree": 0}, "mean_difference": 0.0, "mean_absolute_difference_as_percent_of_the_mean_size": 0.0, "mean_absolute_difference_in_changes_between_members_as_percent_of_their_mean_size": 8.3}, "PBEsol against r²SCAN": {"on_each_member's_sign": {"agree": 2, "disagree": 0}, "on_each_pair's_order": {"agree": 1, "disagree": 0}, "mean_difference": 0.12, "mean_absolute_difference_as_percent_of_the_mean_size": 0.0, "mean_absolute_difference_in_changes_between_members_as_percent_of_their_mean_size": 8.3}}}, {"quantity": "shift from the substrate's own line, of a surface atom that the species has changed, in eV", "methods_and_checks": ["Plane-wave PAW DFT in VASP 6.6.1, as the difference of total energies with and without a core hole, corrected on a surface for the hole's periodic images. Each functional takes the same structure, which r²SCAN+rVV10 in our DFT code relaxed, mostly from a learned potential's proposal. Each element's binding energies are tied to one measured line, so the functionals' agreement on their size shows little, and it's their changes between members that test them. The runs have a frozen core, and on our test molecules r²SCAN's 2p shifts of Al, Si, P and S were on average 6 to 7% larger than all-electron PySCF's, by up to 0.6 eV, and some metals' were off by as large a share or more. A small shift whose initial- and final-state parts nearly cancel can be off by a larger one. A member with unlike atoms of an element gives the sort that its note names. Unless the quantity names an element, that atom can be of another element from one member to the next, as the one that binds comes first. Outside metals each face has its own zero, its vacuum level, so a change of binding energy between faces includes that of their potentials, and spectra wouldn't show it as it stands. Members can differ in their site and coverage, and their own records have the known errors."], "members": [{"member": "bare Cu(111)", "note": "2p3/2 of surface Cu bonded to 9 Cu, and to O of the species", "r²SCAN": -0.42, "RPBE": -0.42, "PBEsol": -0.41}, {"member": "bare Cu(100)", "note": "2p3/2 of surface Cu bonded to 8 Cu, and to O of the species", "r²SCAN": -0.42, "RPBE": -0.43, "PBEsol": -0.43}], "agreement": {"margin": 0.1, "all methods": {"on_each_member's_sign": {"agree": 2, "disagree": 0}, "on_each_pair's_order": {"agree": 0, "disagree": 0, "too_close_to_tell": 1}}, "RPBE against r²SCAN": {"on_each_member's_sign": {"agree": 2, "disagree": 0}, "on_each_pair's_order": {"agree": 0, "disagree": 0, "too_close_to_tell": 1}, "mean_difference": -0.005, "mean_absolute_difference_as_percent_of_the_mean_size": 1.2, "mean_absolute_difference_in_changes_between_members_as_percent_of_their_mean_size": null}, "PBEsol against r²SCAN": {"on_each_member's_sign": {"agree": 2, "disagree": 0}, "on_each_pair's_order": {"agree": 0, "disagree": 0, "too_close_to_tell": 1}, "mean_difference": 0.0, "mean_absolute_difference_as_percent_of_the_mean_size": 2.4, "mean_absolute_difference_in_changes_between_members_as_percent_of_their_mean_size": null}}}]}